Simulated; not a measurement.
{"formula": "Mg4GaSn2", "space_group": "P1", "property": "electric field gradients and quadrupole couplings", "method": {"name": "r²SCAN", "program": "dft", "known_error": "In our tests on 74 crystals, 83 quadrupole couplings of various elements lay typically 10% from the measured ones, and within 25% four times in five, though small ones can be far off."}, "notes": ["The gradients are for atoms at rest. Vzz is the tensor's principal value of largest size. A coupling is the size of eQVzz/h, for the isotope's tabulated quadrupole moment Q (Stone, IAEA, INDC(NDS)-0833, 2021). A site's number counts its element's sites in the structure's order.", "Spin–orbit coupling is left out, which can move the gradients at and beside Sn. In our tests it moved some heavy elements' by next to nothing, and Bi's in Bi₂Se₃ by over half.", "The remaining notes are on the crystal's structure and ground state.", "r²SCAN puts grey tin, the reference for Sn, about 0.1 eV per atom too far below white tin, the metal (against the real difference in Mehl et al., arXiv:2010.07168). So a metal's formation energy can be about 0.1 eV too high for each Sn atom, as our fit to measured intermetallics also finds, with a wide scatter. That changes its energy above the hull only where elemental Sn is a competing phase."], "caution": "Some of these results are doubtful; see the notes after them.", "structure": {"cell": {"a": 6.424, "b": 6.52, "c": 8.86, "alpha": 103.49, "beta": 103.5, "gamma": 107.98}, "sites": [["Mg", "1a", 0, 0, 0], ["Mg", "1a", 0.1028, 0.2228, 0.5978], ["Mg", "1a", 0.0904, 0.6913, 0.5488], ["Mg", "1a", 0.3296, 0.5405, 0.1197], ["Mg", "1a", 0.5405, 0.5022, 0.5093], ["Mg", "1a", 0.6082, 0.0592, 0.1762], ["Mg", "1a", 0.6093, 0.0447, 0.6254], ["Mg", "1a", 0.8238, 0.5219, 0.1149], ["Ga", "1a", 0.0771, 0.3242, 0.3001], ["Ga", "1a", 0.7538, 0.8197, 0.3716], ["Sn", "1a", 0.2323, 0.961, 0.3273], ["Sn", "1a", 0.384, 0.153, 0.8769], ["Sn", "1a", 0.4783, 0.7016, 0.8374], ["Sn", "1a", 0.9352, 0.5236, 0.8083]], "relaxed_in": "r²SCAN", "starting_structure": "a calculated one from the Alexandria database"}, "values": {"sites": {"Mg1": {"Vzz_1e21_V_per_m2": 1.38, "asymmetry": 0.38, "isotope": "25Mg", "quadrupole_coupling_size_MHz": 6.65, "highest_NQR_line_MHz": 1.94}, "Mg2": {"Vzz_1e21_V_per_m2": -0.49, "asymmetry": 0.78, "isotope": "25Mg", "quadrupole_coupling_size_MHz": 2.38, "highest_NQR_line_MHz": 0.652}, "Mg3": {"Vzz_1e21_V_per_m2": -0.48, "asymmetry": 0.82, "isotope": "25Mg", "quadrupole_coupling_size_MHz": 2.33, "highest_NQR_line_MHz": 0.636}, "Mg4": {"Vzz_1e21_V_per_m2": -0.89, "asymmetry": 0.88, "isotope": "25Mg", "quadrupole_coupling_size_MHz": 4.29, "highest_NQR_line_MHz": 1.16}, "Mg5": {"Vzz_1e21_V_per_m2": 0.89, "asymmetry": 0.37, "isotope": "25Mg", "quadrupole_coupling_size_MHz": 4.27, "highest_NQR_line_MHz": 1.25}, "Mg6": {"Vzz_1e21_V_per_m2": 1.32, "asymmetry": 0.13, "isotope": "25Mg", "quadrupole_coupling_size_MHz": 6.33, "highest_NQR_line_MHz": 1.89}, "Mg7": {"Vzz_1e21_V_per_m2": 0.89, "asymmetry": 0.14, "isotope": "25Mg", "quadrupole_coupling_size_MHz": 4.31, "highest_NQR_line_MHz": 1.29}, "Mg8": {"Vzz_1e21_V_per_m2": 0.74, "asymmetry": 0.64, "isotope": "25Mg", "quadrupole_coupling_size_MHz": 3.58, "highest_NQR_line_MHz": 1.01}, "Ga1": {"Vzz_1e21_V_per_m2": -6.45, "asymmetry": 0.92, "Vzz_axis": "at 60° to its shortest bond (to Mg)", "isotope": "69Ga", "quadrupole_coupling_size_MHz": 26.7, "highest_NQR_line_MHz": 15.1}, "Ga2": {"Vzz_1e21_V_per_m2": -7.38, "asymmetry": 0.97, "isotope": "69Ga", "quadrupole_coupling_size_MHz": 30.5, "highest_NQR_line_MHz": 17.5}, "Sn1": {"Vzz_1e21_V_per_m2": -12.6, "asymmetry": 0.27}, "Sn2": {"Vzz_1e21_V_per_m2": 17.3, "asymmetry": 0.61}, "Sn3": {"Vzz_1e21_V_per_m2": -16.1, "asymmetry": 0.63}, "Sn4": {"Vzz_1e21_V_per_m2": 18.5, "asymmetry": 0.61}}}, "ground_state": {"method": "r²SCAN", "program": "dft", "energy_above_hull_meV_per_atom": 160, "magnetic_order": "none"}, "notes_on_the_results": {"notes": ["By Löwdin's projections, Ga1's p orbital along the axis of Vzz holds 1.34 electrons, and the two across it 1.02 each on average; Ga2's p orbital along the axis of Vzz holds 1.32 electrons, and the two across it 0.98 each on average. These counts move charge from anions to cations, so they compare only between sites with like neighbours, and to about 0.03 electron. In our tests such counts followed large changes of a gradient, but not always those of about 10%.", "At Mg1, Mg2, Mg3, Mg4, Mg5, Mg6, Mg7, Mg8, Sn1, Sn2, Sn3 and Sn4, a coarser mesh of k-points may change the gradient by up to a quarter, or by 0.04 × 10²¹ V/m² where it is small.", "Where the asymmetry is near 1, Vzz's sign and axis say little.", "The remaining notes are on the crystal's structure and ground state.", "The crystal's relaxation moved far from the starting structure."]}, "run_times": {"this_property": ["r²SCAN single point with electric field gradients, 2 runs (14 atoms): 55 s (693 k-points) and 79 s (320 k-points) on 16 vCPUs.", "r²SCAN single point (14 atoms, 320 k-points): 39 s on 16 vCPUs (AMD EPYC).", "Together these used 46 vCPU-minutes."]}}